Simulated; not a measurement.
{"formula": "Ta2WO6", "space_group": "P4_2/mnm", "property": "band gap", "method": {"name": "HSE06, without phonons or spin–orbit coupling", "program": "dft", "known_error": "In our one test on a magnet of a 4d or 5d metal HSE06's gap was about 2 eV wider than the measured one, and in 44 magnetic insulators of 3d metals it missed by 0.7 eV on average."}, "notes": ["HSE06's band edges were sought on its k-mesh, at points where the ground state's bands lie at or near their edges, and where its own levels pointed to a narrower gap. So a place that symmetry doesn't fix is usually taken from those bands, and is only rough.", "Spin–orbit coupling, which is left out, may change this gap.", "An atomic sphere holds only a third to three quarters of a 4d or 5d ion's spin.", "Coordinates of k are in the reciprocal axes of the conventional cell.", "The remaining notes are on the crystal's structure and ground state.", "The gap in r²SCAN+U may be too narrow, but a U on Mo or W can also open a gap in a crystal that is really a metal.", "The magnetic orders were compared without spin–orbit coupling, which is strong on W, and can change which is lowest.", "r²SCAN+U can choose the wrong magnetic order, or give one to a crystal that really has none."], "caution": "Some of these results are doubtful; see the notes after them.", "structure": {"cell": {"a": 4.942, "c": 8.745}, "sites": [["Ta", "4e", 0, 0, 0.3221], ["W", "2a", 0, 0, 0], ["O", "4f", 0.3119, 0.3119, 0], ["O", "8j", 0.2835, 0.2835, 0.3264]], "relaxed_in": "r²SCAN+U (U = 3 eV on W)", "starting_structure": "a guess, made by putting other elements into a known structure and scaling its cell"}, "values": {"band_gap_eV": 0.99, "gap_type": "indirect", "valence_top_at": "near k = (0.4, 0.4, 0)", "conduction_bottom_at": "near k = (0.2, 0.2, 0)", "least_direct_gap_eV": 1.25, "least_direct_gap_at": "near k = (0.29, 0.29, 0.5)", "band_gap_with_spin_orbit_eV": null, "sizes_of_the_largest_moments_within_atomic_spheres_μB": {"W": 0.98}}, "ground_state": {"method": "r²SCAN+U", "program": "dft", "energy_above_hull_meV_per_atom": 150, "band_gap_eV": 0.86, "band_gap_with_spin_orbit_eV": 0.85, "magnetic_order": "antiferromagnetic"}, "notes_on_the_results": {"notes": ["HSE06 can hold up moments and open a false gap in a compound of a 4d or 5d metal that is really a metal, as many ruthenates and molybdates are.", "HSE06 with spin–orbit coupling isn't set up here for magnets. The change that the coupling makes in r²SCAN+U would leave a gap of 0.98 eV, but what it does to this partly filled shell there needn't hold in HSE06.", "The remaining notes are on the crystal's structure and ground state.", "The lowest calculated mixture of competing phases rests on the fitted energy of W, with which that metal's compounds are usually off by 0.1 eV for each of its atoms, and seldom by over 0.3. Alloys and other metal-rich compounds of W are left out in r²SCAN+U, and one of them might lower the mixture."]}, "run_times": {"this_property": ["HSE06 single point with band energies, 2 runs (18 atoms, 75 k-points, spin-polarised): 54 s (bands at 1 k-point) and 66 s (bands at 10 k-points) on 16 vCPUs (AMD EPYC).", "PBEsol+U single point (18 atoms, 18 k-points, spin-polarised): 8 s on 4 vCPUs (AMD EPYC).", "HSE06 single point (18 atoms, 75 k-points, spin-polarised): 52 s on 16 vCPUs (AMD EPYC).", "Together these used 46 vCPU-minutes."]}}